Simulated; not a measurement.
{"formula": "Sr2MgSe3", "space_group": "Pnma", "property": "electric field gradients and quadrupole couplings", "method": {"name": "r²SCAN+rVV10", "program": "dft", "known_error": "In our tests on 74 crystals, 83 quadrupole couplings of various elements lay typically 10% from the measured ones, and within 25% four times in five, though small ones can be far off."}, "notes": ["The gradients are for atoms at rest. Vzz is the tensor's principal value of largest size. A coupling is the size of eQVzz/h, for the isotope's tabulated quadrupole moment Q (Stone, IAEA, INDC(NDS)-0833, 2021). A site's number counts its element's sites in the structure's order.", "The remaining notes are on the crystal's structure and ground state.", "The gap in r²SCAN+rVV10 is typically 20 to 30% too narrow, by our tests."], "structure": {"cell": {"a": 8.917, "b": 4.284, "c": 17.207}, "sites": [["Sr", "4c", 0.0823, 0.25, 0.2161], ["Sr", "4c", 0.2276, 0.25, 0.9564], ["Mg", "4c", 0.1161, 0.25, 0.6293], ["Se", "4c", 0.0272, 0.25, 0.404], ["Se", "4c", 0.1787, 0.25, 0.774], ["Se", "4c", 0.3768, 0.25, 0.5724]], "relaxed_in": "r²SCAN+rVV10", "starting_structure": "a calculated one from the Alexandria database"}, "values": {"sites": {"Sr1": {"Vzz_1e21_V_per_m2": -2.21, "asymmetry": 0.59, "isotope": "87Sr", "quadrupole_coupling_size_MHz": 16.3, "highest_NQR_line_MHz": 2.63}, "Sr2": {"Vzz_1e21_V_per_m2": -2.96, "asymmetry": 0.64, "isotope": "87Sr", "quadrupole_coupling_size_MHz": 21.9, "highest_NQR_line_MHz": 3.52}, "Mg": {"Vzz_1e21_V_per_m2": 0.24, "asymmetry": 0.78, "Vzz_axis": "towards a neighbouring Se", "isotope": "25Mg", "quadrupole_coupling_size_MHz": 1.16, "highest_NQR_line_MHz": 0.317}, "Se1": {"Vzz_1e21_V_per_m2": -6.46, "asymmetry": 0.77}, "Se2": {"Vzz_1e21_V_per_m2": 3.99, "asymmetry": 0.49}, "Se3": {"Vzz_1e21_V_per_m2": 3.08, "asymmetry": 0.37}}}, "ground_state": {"method": "r²SCAN+rVV10", "program": "dft", "energy_above_hull_meV_per_atom": 55, "magnetic_order": "none"}, "run_times": {"this_property": ["r²SCAN+rVV10 single point with electric field gradients (24 atoms, 72 k-points): 18 s on 16 vCPUs (AMD EPYC)."]}}